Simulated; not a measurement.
{"formula": "Ca3CoScO6", "space_group": "R-3c", "property": "band gap under pressure", "method": {"name": "r²SCAN+U (U = 2.3 eV on Co), from cells of slightly less and more volume with the shape and atoms relaxed, at 0 K", "program": "dft", "known_error": "In our tests of r²SCAN on nine mostly stiff crystals without moments, the gap's dE/d ln V was on average 1.0 eV from the measured one and its dE/dP 7 meV per GPa, though a soft crystal's error per GPa can be many times that."}, "notes": ["The remaining notes are on the crystal's structure and ground state.", "In a compound of low-spin Fe, Co or Ni without moments, the gap in r²SCAN+U can be too wide as well as too narrow."], "caution": "Some of these results are doubtful; see the notes after them.", "values": {"gap_slope_with_pressure_meV_per_GPa": 5.0, "gap_slope_with_log_volume_eV": -0.7, "least_direct_gap_slope_with_log_volume_eV": -1.06, "hydrostatic_bulk_modulus_GPa": 141}, "structure": {"cell": {"a": 9.146, "c": 10.512}, "sites": [["Ca", "18e", 0.3683, 0, 0.25], ["Co", "6b", 0, 0, 0], ["Sc", "6a", 0, 0, 0.25], ["O", "36f", 0.0233, 0.178, 0.3881]], "relaxed_in": "r²SCAN+U (U = 2.3 eV on Co)", "starting_structure": "a calculated one from the Materials Project"}, "ground_state": {"method": "r²SCAN+U", "program": "dft", "energy_above_hull_meV_per_atom": 0, "band_gap_eV": 3.24, "magnetic_order": "none"}, "notes_on_the_results": {"notes": ["With 2% less and more volume (steps of 0.02 in ln V), and the shape and atoms relaxed, the pressure changes by +2.94 and −2.69 GPa, which is a bulk modulus of 141 GPa. Each 1% of volume changes a by 0.38% and c by 0.25%.", "The r²SCAN+U gap changes by +14 meV when squeezed and by −14 meV when stretched, so dE/d ln V is −0.70 eV and dE/dP is 5.0 meV per GPa.", "The least direct gap changes by +21 meV when squeezed and by −21 meV when stretched, so its dE/d ln V is −1.06 eV and its dE/dP is 7.5 meV per GPa.", "A slope of under 1 eV in the volume is within the method's error, so even its sign is unsure."]}, "run_times": {"this_property": ["r²SCAN+U relaxation in a fixed cell, 5 runs (22 atoms, 175 k-points): from 8 s (1 step) to 14 s (3 steps) on 16 vCPUs (AMD EPYC), summing to 57 s.", "r²SCAN+U single point with band energies, 3 runs (22 atoms, 175 k-points, bands at 29 k-points): 8 to 11 s each on 16 vCPUs (AMD EPYC), summing to 28 s.", "Together these used 23 vCPU-minutes."]}}